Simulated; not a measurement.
{"formula": "Nb2Rh2GaSb", "space_group": "I-42d", "property": "Seebeck coefficient against doping and temperature", "of": {"carriers": "electrons"}, "method": {"name": "Boltzmann equation at a constant relaxation time, on r²SCAN's bands with spin–orbit coupling", "program": "The DFT code and BoltzTraP2 26.3.1", "known_error": "In our tests on 18 doped crystals with gaps under 1 eV in r²SCAN, it missed 76 measured coefficients by 24 μV/K in the median, and nine in ten by under 100."}, "notes": ["BoltzTraP2 interpolated the bands from 121 k-points that symmetry leaves distinct, and misses further points near the edges by about 1 meV.", "In an intermetallic compound of a transition metal, HSE06 can make the gap far too wide.", "The undoped values hang on the gap, and the coefficient above all on the assumption that electrons and holes have the same relaxation time. At 300 K they hold only for a perfect crystal, since a real one's defects can outnumber so few carriers.", "Each mass is that of one parabolic band with as many electrons and the same conductivity or Seebeck coefficient. Those are of the electrons alone, and count the undoped crystal's own among them.", "The values without an axis are for grains of all orientations side by side.", "While one sign of carrier conducts, the coefficient depends on how the relaxation time changes with energy, and not on its length. The second set of values has scattering in proportion to the density of states, which in doped crystals missed measurements by more, nearly always falling short, and sometimes had the wrong sign.", "The highest power factor is sought among the dopings of 10¹⁷ to 10²¹ per cm³ that give the coefficient the carriers' own sign, and leave the Fermi level within 0.5 eV of the gap.", "Doping only moves the Fermi level in the static crystal's bands, which is crude at 10²¹ per cm³. Phonon drag and polarons are left out, and whether the crystal can be so doped or so heated isn't calculated.", "The remaining notes are on the crystal's structure and ground state.", "In an intermetallic compound, boride, carbide or silicide of a transition metal, the gap in r²SCAN can be too wide as well as too narrow."], "caution": "Some of these results are doubtful; see the notes after them.", "structure": {"cell": {"a": 6.069, "c": 12.111}, "sites": [["Nb", "8c", 0, 0, 0.2441], ["Rh", "8d", 0.2461, 0.25, 0.125], ["Ga", "4a", 0, 0, 0], ["Sb", "4b", 0, 0, 0.5]], "relaxed_in": "r²SCAN", "starting_structure": "a calculated one from the Open Quantum Materials Database"}, "values": {"net_doping_per_cm3": [1e+18, 1e+19, 1e+20, 1e+21], "seebeck_coefficient_microvolt_per_K": {"300 K": [-417, -235, -93, -23], "600 K": [-464, -338, -163, -46], "900 K": [-193, -326, -212, -70]}, "seebeck_coefficient_with_scattering_by_density_of_states_microvolt_per_K": {"300 K": [-310, -139, -43, -3], "600 K": [-403, -245, -91, -5], "900 K": [-249, -274, -135, -12]}, "seebeck_coefficient_by_axis_microvolt_per_K": {"a": {"300 K": [-407, -226, -91, -25], "600 K": [-453, -334, -164, -49], "900 K": [-175, -321, -214, -72]}, "c": {"300 K": [-465, -272, -98, -14], "600 K": [-504, -350, -161, -33], "900 K": [-264, -344, -204, -59]}}, "conductivity_over_relaxation_time_1e18_per_ohm_m_s": {"300 K": [0.094, 0.92, 7.9, 44], "600 K": [0.091, 0.78, 7.1, 42], "900 K": [0.44, 0.82, 6.1, 38]}, "conductivity_over_relaxation_time_by_axis_1e18_per_ohm_m_s": {"a": {"300 K": [0.12, 1.1, 9.0, 54], "600 K": [0.11, 0.92, 8.1, 51], "900 K": [0.53, 0.95, 7.1, 46]}, "c": {"300 K": [0.048, 0.52, 5.8, 25], "600 K": [0.059, 0.52, 5.0, 24], "900 K": [0.27, 0.54, 4.2, 22]}}, "undoped_seebeck_coefficient_microvolt_per_K": {"300 K": -258, "600 K": -163, "900 K": -156}, "undoped_seebeck_coefficient_with_scattering_by_density_of_states_microvolt_per_K": {"300 K": -605, "600 K": -299, "900 K": -234}, "undoped_seebeck_coefficient_by_axis_microvolt_per_K": {"a": {"300 K": -218, "600 K": -126, "900 K": -136}, "c": {"300 K": -494, "600 K": -327, "900 K": -235}}, "undoped_conductivity_over_relaxation_time_1e18_per_ohm_m_s": {"300 K": 8.6e-05, "600 K": 0.04, "900 K": 0.42}, "undoped_conductivity_over_relaxation_time_by_axis_1e18_per_ohm_m_s": {"a": {"300 K": 0.00011, "600 K": 0.049, "900 K": 0.51}, "c": {"300 K": 3.8e-05, "600 K": 0.022, "900 K": 0.25}}, "undoped_carriers_of_each_sign_per_cm3": {"300 K": 570000000000000.0, "600 K": 3.3e+17, "900 K": 4.4e+18}, "fermi_level_above_the_conduction_band_bottom_eV": {"300 K": [-0.05, 0.02, 0.12, 0.39], "600 K": [-0.17, -0.05, 0.1, 0.38], "900 K": [-0.21, -0.14, 0.05, 0.35]}, "conductivity_mass_in_electron_masses": {"300 K": [0.3, 0.31, 0.35, 0.64], "600 K": [0.36, 0.36, 0.4, 0.67], "900 K": [0.43, 0.43, 0.46, 0.73]}, "seebeck_mass_in_electron_masses": {"300 K": [0.55, 0.6, 0.71, 0.77], "600 K": [0.68, 0.69, 0.74, 0.77], "900 K": [0.74, 0.75, 0.77, 0.8]}, "highest_power_factor_over_relaxation_time_1e10_W_per_m_K2_s": {"300 K": 7.2, "600 K": 19, "900 K": 30}, "doping_at_that_power_factor_per_cm3": {"300 K": 6e+19, "600 K": 1e+20, "900 K": 2e+20}, "seebeck_coefficient_at_that_power_factor_microvolt_per_K": {"300 K": -123, "600 K": -141, "900 K": -156}, "gap_of_these_bands_eV": 0.51}, "ground_state": {"method": "r²SCAN", "program": "dft", "energy_above_hull_meV_per_atom": 3, "magnetic_order": "none"}, "notes_on_the_results": {"notes": ["The undoped crystal's own electrons and holes change the coefficient by 10 μV/K or more up to 10¹⁸ per cm³ at 600 K and up to 10¹⁹ at 900 K, and the second set's often at heavier doping and lower temperature too. Those values hang on the gap, and on giving electrons and holes the same relaxation time. HSE06 gives these bands a gap of 0.91 eV.", "The bands have a gap of 0.51 eV, against a gap of 0.51 eV without spin–orbit coupling.", "Within 0.3 eV of their bottom, the conduction bands have minima at Γ (one valley) and at the zone-boundary point k = (0, 0, 1) (one valley, shared by 2 bands, 0.04 eV higher). Here k is in the reciprocal axes of the conventional cell. Valleys with a barrier of under 15 meV between them count as one."]}, "run_times": {"this_property": ["r²SCAN+SOC single point with band energies, 4 runs (12 atoms, 75 k-points): from 15 s (bands at 9 k-points) to 42 s (bands at 68 k-points) on 16 vCPUs (AMD EPYC), summing to 1.8 min.", "BoltzTraP2, band interpolation and Boltzmann transport (12 atoms, 30 bands, 121 irreducible k-points): 16 s on 4 vCPUs (AMD EPYC).", "BoltzTraP2, band interpolation and search for valleys (12 atoms, 30 bands, 121 irreducible k-points): 9 s on 4 vCPUs (AMD EPYC).", "Together these used 30 vCPU-minutes."]}}